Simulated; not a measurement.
{"series": "Wet etching by acetic acid, with 3 further water molecules: Si–OSiH₃, with OSiH₃ or CH₃ on the centre", "what_changes": "the number of CH₃ groups on the centre", "about": "These values are gathered from the members' own records, and the series may have further members that aren't given here. A pair of members is compared in the methods that have both. The methods disagree on it if two put it in opposite orders, each by more than any stated margin, and it's otherwise too close to tell if one is within that margin. Signs are counted likewise. A percentage is null where the mean size is within the margin. Agreement between methods doesn't show that they're right.", "quantities": [{"quantity": "the free-energy barrier at 25 °C, in kJ/mol, as the largest rise from the separate reactants, their complex or an intermediate", "methods_and_checks": ["Each cluster is a free molecule, whose name gives the bond that breaks after a dash, or as atoms 1 and 2 of its SMILES, and one step's rate isn't a film's etch rate. The functionals' values are def2-TZVPD single points by PySCF 2.15.1, in SMD water unless another continuum is named, on B3LYP-D4's structures, which a learned potential proposed, and with B3LYP-D4's vibrations. Any CCSD(T) is Psi4 1.11's DLPNO, with MP2's correction to the basis limit and ωB97M-V's solvation. The separate reactants are the cluster alone, and the etchant with its waters, each at 1 mol/L but for water, which is pure. Every method's barrier is along the path whose top is the lowest found by ωB97M-V, though it may start from a minimum beside that path, and every method's highest free energy is on that same path, which needn't be the lowest by the other methods. These calculations missed their check against measurements. ωB97M-V's barriers are 13 kJ/mol (17%) off on average for molecules in water, and order 49 of 53 clearly different pairs rightly, but its differences are about as far off as the measured ones are large. Against films' etch rates it's 27 kJ/mol (30%) off for Si, Ge and their compounds, and 44 (54%) too low for metals' oxides. It orders only 24 of 35 clear pairs of films rightly, and wrongly makes nitride faster than silica in dilute HF, and Ge slower than Si in H₂O₂."], "members": [{"member": "Si(OSiH₃)₂(CH₃)–OSiH₃", "note": "Direct.", "ωB97M-V": 95.0, "PBE0-D3(BJ)": 94.6, "r²SCAN-D4": 85.8, "LC-ωPBE-D3(BJ)": 93.8, "ωB97M-V in C-PCM": 107.6}, {"member": "Si(CH₃)₃–OSiH₃", "note": "Associative.", "ωB97M-V": 115.3, "PBE0-D3(BJ)": 118.9, "r²SCAN-D4": 113.3, "LC-ωPBE-D3(BJ)": 118.6, "ωB97M-V in C-PCM": 133.8}], "agreement": {"margin": 4.0, "all methods": {"on_each_member's_sign": {"agree": 2, "disagree": 0}, "on_each_pair's_order": {"agree": 1, "disagree": 0}}, "PBE0-D3(BJ) against ωB97M-V": {"on_each_member's_sign": {"agree": 2, "disagree": 0}, "on_each_pair's_order": {"agree": 1, "disagree": 0}, "mean_difference": 1.6, "mean_absolute_difference_as_percent_of_the_mean_size": 1.9, "mean_absolute_difference_in_changes_between_members_as_percent_of_their_mean_size": 19.7}, "r²SCAN-D4 against ωB97M-V": {"on_each_member's_sign": {"agree": 2, "disagree": 0}, "on_each_pair's_order": {"agree": 1, "disagree": 0}, "mean_difference": -5.6, "mean_absolute_difference_as_percent_of_the_mean_size": 5.3, "mean_absolute_difference_in_changes_between_members_as_percent_of_their_mean_size": 35.5}, "LC-ωPBE-D3(BJ) against ωB97M-V": {"on_each_member's_sign": {"agree": 2, "disagree": 0}, "on_each_pair's_order": {"agree": 1, "disagree": 0}, "mean_difference": 1.05, "mean_absolute_difference_as_percent_of_the_mean_size": 2.1, "mean_absolute_difference_in_changes_between_members_as_percent_of_their_mean_size": 22.2}, "ωB97M-V in C-PCM against ωB97M-V": {"on_each_member's_sign": {"agree": 2, "disagree": 0}, "on_each_pair's_order": {"agree": 1, "disagree": 0}, "mean_difference": 15.6, "mean_absolute_difference_as_percent_of_the_mean_size": 14.8, "mean_absolute_difference_in_changes_between_members_as_percent_of_their_mean_size": 29.1}}}, {"quantity": "the path's highest free energy above the separate reactants at 25 °C, in kJ/mol", "methods_and_checks": ["Each cluster is a free molecule, whose name gives the bond that breaks after a dash, or as atoms 1 and 2 of its SMILES, and one step's rate isn't a film's etch rate. The functionals' values are def2-TZVPD single points by PySCF 2.15.1, in SMD water unless another continuum is named, on B3LYP-D4's structures, which a learned potential proposed, and with B3LYP-D4's vibrations. Any CCSD(T) is Psi4 1.11's DLPNO, with MP2's correction to the basis limit and ωB97M-V's solvation. The separate reactants are the cluster alone, and the etchant with its waters, each at 1 mol/L but for water, which is pure. Every method's barrier is along the path whose top is the lowest found by ωB97M-V, though it may start from a minimum beside that path, and every method's highest free energy is on that same path, which needn't be the lowest by the other methods. These calculations missed their check against measurements. ωB97M-V's barriers are 13 kJ/mol (17%) off on average for molecules in water, and order 49 of 53 clearly different pairs rightly, but its differences are about as far off as the measured ones are large. Against films' etch rates it's 27 kJ/mol (30%) off for Si, Ge and their compounds, and 44 (54%) too low for metals' oxides. It orders only 24 of 35 clear pairs of films rightly, and wrongly makes nitride faster than silica in dilute HF, and Ge slower than Si in H₂O₂."], "members": [{"member": "Si(OSiH₃)₂(CH₃)–OSiH₃", "ωB97M-V": 95.0, "PBE0-D3(BJ)": 94.6, "r²SCAN-D4": 85.8, "LC-ωPBE-D3(BJ)": 93.8, "ωB97M-V in C-PCM": 107.6}, {"member": "Si(CH₃)₃–OSiH₃", "ωB97M-V": 115.3, "PBE0-D3(BJ)": 118.9, "r²SCAN-D4": 113.3, "LC-ωPBE-D3(BJ)": 118.6, "ωB97M-V in C-PCM": 133.8}], "agreement": {"margin": 4.0, "all methods": {"on_each_member's_sign": {"agree": 2, "disagree": 0}, "on_each_pair's_order": {"agree": 1, "disagree": 0}}, "PBE0-D3(BJ) against ωB97M-V": {"on_each_member's_sign": {"agree": 2, "disagree": 0}, "on_each_pair's_order": {"agree": 1, "disagree": 0}, "mean_difference": 1.6, "mean_absolute_difference_as_percent_of_the_mean_size": 1.9, "mean_absolute_difference_in_changes_between_members_as_percent_of_their_mean_size": 19.7}, "r²SCAN-D4 against ωB97M-V": {"on_each_member's_sign": {"agree": 2, "disagree": 0}, "on_each_pair's_order": {"agree": 1, "disagree": 0}, "mean_difference": -5.6, "mean_absolute_difference_as_percent_of_the_mean_size": 5.3, "mean_absolute_difference_in_changes_between_members_as_percent_of_their_mean_size": 35.5}, "LC-ωPBE-D3(BJ) against ωB97M-V": {"on_each_member's_sign": {"agree": 2, "disagree": 0}, "on_each_pair's_order": {"agree": 1, "disagree": 0}, "mean_difference": 1.05, "mean_absolute_difference_as_percent_of_the_mean_size": 2.1, "mean_absolute_difference_in_changes_between_members_as_percent_of_their_mean_size": 22.2}, "ωB97M-V in C-PCM against ωB97M-V": {"on_each_member's_sign": {"agree": 2, "disagree": 0}, "on_each_pair's_order": {"agree": 1, "disagree": 0}, "mean_difference": 15.6, "mean_absolute_difference_as_percent_of_the_mean_size": 14.8, "mean_absolute_difference_in_changes_between_members_as_percent_of_their_mean_size": 29.1}}}, {"quantity": "the free energy of the whole reaction with the neutral reagent, between separate molecules with no explicit water at 25 °C, in kJ/mol", "methods_and_checks": ["Each cluster is a free molecule, whose name gives the bond that breaks after a dash, or as atoms 1 and 2 of its SMILES, and one step's rate isn't a film's etch rate. The functionals' values are def2-TZVPD single points by PySCF 2.15.1, in SMD water unless another continuum is named, on B3LYP-D4's structures, which a learned potential proposed, and with B3LYP-D4's vibrations. Any CCSD(T) is Psi4 1.11's DLPNO, with MP2's correction to the basis limit and ωB97M-V's solvation. The separate reactants are the cluster alone, and the etchant with its waters, each at 1 mol/L but for water, which is pure.", "Against eight measured equilibria, ωB97M-V's net reactions are 28 kJ/mol (109%) too favourable for the four in which HF replaces a borate's OH, and 6 (47%) off on average for the rest."], "members": [{"member": "Si(OSiH₃)₂(CH₃)–OSiH₃", "ωB97M-V": 23.1, "PBE0-D3(BJ)": 27.9, "r²SCAN-D4": 25.2, "LC-ωPBE-D3(BJ)": 27.4, "CCSD(T)": 24.8, "ωB97M-V in C-PCM": 25.1}, {"member": "Si(CH₃)₃–OSiH₃", "ωB97M-V": 18.7, "PBE0-D3(BJ)": 20.6, "r²SCAN-D4": 20.1, "LC-ωPBE-D3(BJ)": 20.8, "CCSD(T)": 19.9, "ωB97M-V in C-PCM": 20.9}], "agreement": {"margin": 4.0, "all methods": {"on_each_member's_sign": {"agree": 2, "disagree": 0}, "on_each_pair's_order": {"agree": 1, "disagree": 0}}, "PBE0-D3(BJ) against ωB97M-V": {"on_each_member's_sign": {"agree": 2, "disagree": 0}, "on_each_pair's_order": {"agree": 1, "disagree": 0}, "mean_difference": 3.35, "mean_absolute_difference_as_percent_of_the_mean_size": 16.0, "mean_absolute_difference_in_changes_between_members_as_percent_of_their_mean_size": 65.9}, "r²SCAN-D4 against ωB97M-V": {"on_each_member's_sign": {"agree": 2, "disagree": 0}, "on_each_pair's_order": {"agree": 1, "disagree": 0}, "mean_difference": 1.75, "mean_absolute_difference_as_percent_of_the_mean_size": 8.4, "mean_absolute_difference_in_changes_between_members_as_percent_of_their_mean_size": 15.9}, "LC-ωPBE-D3(BJ) against ωB97M-V": {"on_each_member's_sign": {"agree": 2, "disagree": 0}, "on_each_pair's_order": {"agree": 1, "disagree": 0}, "mean_difference": 3.2, "mean_absolute_difference_as_percent_of_the_mean_size": 15.3, "mean_absolute_difference_in_changes_between_members_as_percent_of_their_mean_size": 50.0}, "CCSD(T) against ωB97M-V": {"on_each_member's_sign": {"agree": 2, "disagree": 0}, "on_each_pair's_order": {"agree": 1, "disagree": 0}, "mean_difference": 1.45, "mean_absolute_difference_as_percent_of_the_mean_size": 6.9, "mean_absolute_difference_in_changes_between_members_as_percent_of_their_mean_size": 11.4}, "ωB97M-V in C-PCM against ωB97M-V": {"on_each_member's_sign": {"agree": 2, "disagree": 0}, "on_each_pair's_order": {"agree": 1, "disagree": 0}, "mean_difference": 2.1, "mean_absolute_difference_as_percent_of_the_mean_size": 10.0, "mean_absolute_difference_in_changes_between_members_as_percent_of_their_mean_size": 4.5}}}]}